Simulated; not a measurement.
{"material": "rutile TiO₂ with 3 Ga for Ti and 1 interstitial Ga in 12 formula units, in the lowest arrangement found, stress-free", "wanted": "its energy against competing phases", "series": ["rutile TiO₂ with 3 M for Ti and 1 interstitial M in 12 formula units, in the lowest arrangement found, stress-free: M changes", "rutile TiO₂ with n times 3 Ga for Ti and 1 interstitial Ga, in the lowest arrangement found, stress-free: the share changes"], "method": "Plane-wave PAW DFT in VASP 6.6.1 (a patched build, r10 and r13), at 0 K and without spin, in a neutral periodic cell, Ti₉Ga₄O₂₄. It has a cutoff of 600 eV, mostly the GW potentials, a correction for Pulay stress, and 8 k-points, moved a quarter of a step off Γ. The learned potential PET-MAD relaxed all 60 distinct arrangements of the added and missing atoms. It then searched for distortions from 222 shaken starts, and PBEsol relaxed its lowest 6 minima and went on from the lowest. The arrangements had two searches, of which the second and longer favoured symmetric ones, and replaced the first only if PBEsol put it 3 meV per formula unit lower. As the cell repeats, its added Ga atoms form endless sheets of sites under 4.7 Å apart. Each functional relaxed the atoms and the lattice itself, and went on downhill wherever a vibration at Γ was unstable, alone or with a strain, whose stiffness was taken from the learned potential. So only distortions with this cell's period were tried. Each other phase has its own search and relaxations, in a cell and on a k-mesh of its own. HSE06's energies are for the r²SCAN+rVV10 structures, as PBEsol's on a fine k-mesh plus the hybrid's change from it on a coarse one.", "definitions": "A formula unit is that of the undoped host, TiO₂, with its share of any added or missing atoms. Energies have no zero-point or thermal part, and no surfaces. A cell's framework is the bonds of the cations on Ti's sites, up to 1.3 times each one's mean length. The cell counts as its phase while it keeps most of the ideal framework's bonds, gains few others, and keeps roughly its shape, so it may be tilted, distorted, or rebuilt around a dopant. Coordinations are Hoppe's effective ones.", "known_errors": ["Against measurements, where the first method is judged by marks that were set beforehand.", "The enthalpy from undoped rutile to anatase, brookite and α-PbO₂-type TiO₂, in r²SCAN+rVV10, PBEsol, the LDA and HSE06: 3 changes are off by 169%, 287%, 240% and 305% of their mean size (mark 50%); the sign is right in 0, 0, 0 and 0 of 3 (mark 100%). That misses.", "Every method here puts undoped anatase, brookite and α-PbO₂-type TiO₂ below rutile, though all three are measured to lie above it.", "In four cases, finer k-meshes moved these energies by up to 1.5 meV per formula unit (6% of that difference), and HSE06's by up to 4 meV (1% of that one).", "A doped cell is one arrangement, and not an average over them. So the arrangement, and the cell's shape, can decide the sign of a change, and of a trend with the share.", "The learned potential slightly favours polar forms. Of the first 135 cells that were searched again from another seed, two ended lower, by 1 and 4 meV per formula unit. "], "the anatase phase's energy over the rutile one's, in meV per formula unit": {"r²SCAN+rVV10": 12.1, "PBEsol": -37.7, "LDA": -12.2, "HSE06": -69.0, "methods_agree_on_the_sign": "no"}, "changes": {"from": "rutile TiO₂, stress-free", "the anatase phase's energy over the rutile one's, in meV per formula unit": {"r²SCAN+rVV10": 16.4, "PBEsol": 25.1, "LDA": 22.4, "HSE06": 22.3, "methods_agree_on_the_sign": "yes"}}, "each_phase_in_r²SCAN+rVV10": {"rutile": {"space_group": "P1", "a_b_c_A": [4.591, 4.705, 2.943], "volume_per_formula_unit_A3": 31.79, "mean_bond_A_and_coordination": {"Ti": [1.939, 5.4], "Ga": [1.969, 5.8]}, "framework's_bonds": {"ideal": 72, "lost": 0, "new": 0}, "largest_shift_from_an_ideal_site_A": 0.37, "HSE06_gap_eV": 3.75}, "anatase": {"space_group": "P1", "a_b_c_A": [3.815, 3.835, 9.452], "volume_per_formula_unit_A3": 34.57, "mean_bond_A_and_coordination": {"Ti": [1.943, 5.7], "Ga": [1.951, 5.6]}, "framework's_bonds": {"ideal": 72, "lost": 0, "new": 0}, "largest_shift_from_an_ideal_site_A": 0.51, "HSE06_gap_eV": 3.98}}, "run_times": ["a search with the learned potential PET-MAD, 2 runs (37 atoms): 328 to 332 s each on 16 vCPUs (AMD EPYC).", "a search with the learned potential PET-MAD, 2 runs (37 atoms): 230 to 288 s each on 32 vCPUs (AMD EPYC).", "PBEsol relaxation in VASP, 14 runs (37 atoms): 158 to 1,012 s each on 32 vCPUs (AMD EPYC, Intel Xeon).", "PBEsol forces on displaced atoms in VASP, 33 runs (37 atoms): 926 to 2,723 s each on 32 vCPUs (AMD EPYC, Intel Xeon).", "r²SCAN+rVV10 relaxation in VASP, 3 runs (37 atoms): 1,271 to 2,560 s each on 32 vCPUs (AMD EPYC).", "PBEsol permittivity and Born charges by perturbation theory in VASP, 3 runs (37 atoms): 921 to 1,877 s each on 32 vCPUs (AMD EPYC).", "r²SCAN+rVV10 forces on displaced atoms in VASP, 20 runs (37 atoms): 866 to 1,956 s each on 32 vCPUs (AMD EPYC, Intel Xeon).", "r²SCAN+rVV10 forces on a crystal that slides across the grid in VASP, 11 runs (37 atoms): 587 to 2,577 s each on 16 vCPUs (AMD EPYC, Intel Xeon).", "r²SCAN+rVV10 relaxation under constant forces in VASP, 2 runs (37 atoms): 1,252 to 1,310 s each on 32 vCPUs (AMD EPYC, Intel Xeon).", "r²SCAN+rVV10 levels on a fine mesh in VASP (37 atoms): 928 s on 32 vCPUs (AMD EPYC).", "PBEsol relaxation under constant forces in VASP, 2 runs (37 atoms): 212 to 307 s each on 32 vCPUs (AMD EPYC, Intel Xeon).", "PBEsol levels on a fine mesh in VASP, 3 runs (37 atoms): 204 to 576 s each on 32 vCPUs (AMD EPYC, Intel Xeon).", "LDA relaxation in VASP, 2 runs (37 atoms): 268 to 995 s each on 32 vCPUs (Intel Xeon).", "LDA forces on displaced atoms in VASP, 9 runs (37 atoms): 146 to 1,172 s each on 32 vCPUs (AMD EPYC, Intel Xeon).", "LDA permittivity and Born charges by perturbation theory in VASP (37 atoms): 1,183 s on 32 vCPUs (Intel Xeon).", "LDA relaxation under constant forces in VASP, 2 runs (37 atoms): 180 to 210 s each on 32 vCPUs (Intel Xeon).", "LDA levels on a fine mesh in VASP (37 atoms): 519 s on 32 vCPUs (AMD EPYC).", "HSE06 single point in VASP, 2 runs (37 atoms): 1,062 to 1,711 s each on 32 vCPUs (AMD EPYC, Intel Xeon).", "dielectric-dependent hybrid single point in VASP (37 atoms): 1,559 s on 32 vCPUs (AMD EPYC)."]}